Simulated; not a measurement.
{"material": "Mo₂C on GaAs(001)", "family": "semiconductors under one contact", "design": {"semiconductor": "GaAs", "face": "(001)", "contact": "Mo2C"}, "name": "Mo₂C on GaAs(001)", "semiconductor": "GaAs", "semiconductor_face": "(001)", "contact": "Mo2C", "contact_structure": "ζ-Fe₂N type", "contact_space_group": "Pbcn", "spin": "none, so any magnetic order is left out", "terminating_element": null, "segregated_element": null, "method": "Periodic cells of alternating semiconductor and contact, each with two interfaces and its own orientation of the contact, which takes the strain. The learned potential PET-MAD chose each cell's endings and arrangement. Our DFT code then relaxed all but the semiconductor's middle in r²SCAN (PAW, 480 eV). A barrier joins r²SCAN's Fermi level to the bulk's HSE06 band edges through the electrostatic potential in that middle, with spin–orbit coupling in the valence edge. It and the interface energy are means of the cell's two interfaces. The interface energy is against the bulk semiconductor and the strained contact, whose strain energy is the learned potential's, at the chemical potentials given, which are in the middle of any range that is left free, and against the pure element for any added atoms. That with no reservoir has each cell at the potentials that favour it least, of those that the two crystals allow. A relaxation has settled once its forces are under 0.12 eV/Å and the next step promises under 0.03 eV, or once they are under 0.35 eV/Å and two steps have gained under 0.03 eV.", "check_against_measurements": {"summary": "The calculated electron barriers were compared with 84 published values, for cleanly laid metals and a few silicides on 16 semiconductors, and their difference between two semiconductors under one contact was 0.42 eV off (root mean square), or 0.38 eV without two partly finished cases. Diamond, SiC, GaN and ZnO were then set aside, as their barriers had been 0.6 to 1.2 eV off in separate checks of changing the contact, and on the other eleven it was 0.30 eV off, against 0.58 eV for predicting none, with barriers that were 0.16 eV too low on average, and nearly 0.4 eV on ZnS, ZnTe and CdTe. The difference between two contacts on one III–V crystal was worse than predicting none, and so was that between two nitrides or other such compounds on Si or Ge. On Ge, counting a later comparison, six of the seven contacts that were calculated under 0.35 eV measure 0.49 to 0.60. The ordered alloys, InAs, GaSb, AlSb, AlP, BP, BAs, BeTe, CdSe, the polar faces of CdS, compound contacts on any of these but Si and Ge, hole barriers, interface energies and the effect of changing the face are unchecked.", "properties": {"electron barrier": {"bar": "missed, with an error in a change of 0.42 eV, against a bar of 0.40 and 1.50 for predicting no change, once two partly finished cases are counted", "least_change_taken_as_resolved": "0.45 eV"}}, "failed": {"a barrier's change between two contacts on one III–V crystal": "an error in a change of 0.22 eV, against a bar of 0.40 and 0.17 for predicting no change", "a barrier's change between two nitrides or other such compounds on Si or Ge": "an error in a change of 0.36 eV, against a bar of 0.40 and 0.26 for predicting no change"}}, "notes": ["arsenic's chemical potential is against its layers as r²SCAN relaxed them, which lie much further apart than in grey arsenic", "every interface is clean and at 0 K; the search lets the outer 3 to 4 Å of each crystal mix, which for a reactive metal can take up most or all of the contact, as that may be only 11 Å thick", "the search is short and can miss the lowest arrangement, and the barriers have no image lowering or band bending", "the k-mesh is shifted to leave out the zone's centre, so states at a band's very edge aren't sampled; a negative barrier means that the Fermi level lies in the band, and its size is rough", "VASP supplied the band edges' small steps from the k-mesh to the true extrema, and the spin–orbit shift"], "caution": "Some of these results are doubtful; see the notes after them.", "electron_barrier_eV": 0.67, "hole_barrier_eV": 0.56, "hse06_band_gap_eV": 1.23, "interface_energy_J_per_m2": 1.79, "interface_energy_with_no_reservoir_J_per_m2": 2.12, "values_are": "means over the cells", "cells_without_a_result": 0, "barrier_standard_error_eV": 0.1, "barrier_standard_error_is": "from the 0.14 eV by which such a contact's cells usually scatter", "chemical_potentials_against_the_elements_eV": {"Ga": -0.45, "As": -0.45, "Mo": -0.13, "C": -0.26}, "cells": [{"contact_face": "(011)", "contact_strains_percent": [3.0, -3.5], "area_angstrom2": 112.5, "formula": "C31As64Ga57Mo72", "electron_barrier_eV": 0.69, "hole_barrier_eV": 0.53, "interface_energy_J_per_m2": 1.86, "rough_electron_barriers_at_the_semiconductors_upper_and_lower_faces_from_the_field_in_its_middle_eV": [0.56, 0.83], "k_mesh": [4, 2, 1], "largest_force_eV_per_angstrom": 0.053, "relaxation_settled": true, "thickest_mixed_layer_angstrom": 0.0, "contact_atoms": 103, "contact_atoms_over_3.6_angstrom_from_the_semiconductors": 58, "structure_from_the_learned_potential": {"lattice_angstrom": [[4.01, 8.019, 0.0], [-12.029, 4.01, 0.0], [-1.979, 4.168, 36.256]], "species": ["Mo", "Mo", "Mo", "C", "C", "C", "Mo", "Mo", "Mo", "Mo", "Mo", "Mo", "C", "C", "C", "Mo", "Mo", "Mo", "Mo", "Mo", "Mo", "C", "C", "Mo", "Mo", "Mo", "Mo", "Mo", "Mo", "As", "As", "As", "As", "As", "As", "As", "As", "Ga", "Ga", "Ga", "Ga", "Ga", "Ga", "Ga", "As", "As", "As", "As", "As", "As", "As", "Ga", "Ga", "Ga", "Ga", "Ga", "Ga", "Ga", "As", "As", "As", "As", "As", "As", "As", "Ga", "Ga", "Ga", "Ga", "Ga", "Ga", "Ga", "As", "As", "As", "As", "As", "As", "As", "Ga", "Ga", "Ga", "Ga", "Ga", "Ga", "Ga", "As", "As", "As", "As", "As", "As", "As", "Ga", "Ga", "Ga", "Ga", "Ga", "Ga", "Ga", "As", "As", "As", "As", "As", "As", "As", "Ga", "Ga", "Ga", "Ga", "Ga", "Ga", "Ga", "As", "As", "As", "As", "As", "As", "As", "Ga", "Ga", "Ga", "Ga", "Ga", "Ga", "Ga", "As", "As", "As", "As", "As", "As", "As", "Ga", "Ga", "Ga", "Ga", "Ga", "Ga", "Ga", "As", "As", "As", "As", "As", "As", "As", "Ga", "Mo", "Mo", "Mo", "Mo", "Mo", "Mo", "C", "C", "Mo", "Mo", "Mo", "Mo", "Mo", "Mo", "C", "C", "C", "Mo", "Mo", "Mo", "Mo", "Mo", "Mo", "C", "C", "C", "Mo", "Mo", "Mo", "Mo", "Mo", "Mo", "C", "C", "C", "Mo", "Mo", "Mo", "Mo", "Mo", "Mo", "C", "C", "C", "Mo", "Mo", "Mo", "Mo", "Mo", "Mo", "C", "C", "C", "Mo", "Mo", "Mo", "Mo", "Mo", "Mo", "C", "C", "C", "Mo", "Mo", "Mo", "Mo", "Mo", "Mo", "C", "C", "C", "Mo", "Mo", "Mo"], "cartesian_positions_angstrom": [[-5.391, 7.288, -15.526], [-8.084, 11.275, -15.443], [-2.668, 3.257, -15.415], [-4.569, 9.167, -15.284], [-11.25, 5.119, -15.13], [-1.897, 5.15, -15.153], [-7.714, 3.01, -14.959], [-10.492, 7.044, -14.899], [-1.09, 7.028, -14.92], [-5.098, 1.858, -14.629], [1.58, 5.882, -14.606], [-7.799, 5.837, -14.58], [-6.997, 7.757, -14.231], [-4.397, 3.775, -14.19], [2.291, 7.743, -14.013], [-3.597, 5.692, -14.038], [-6.124, 9.667, -13.92], [-0.843, 1.581, -13.831], [-3.422, 8.402, -13.68], [-9.987, 4.411, -13.613], [-0.619, 4.475, -13.52], [-1.484, 8.291, -13.275], [1.392, 4.256, -13.234], [-8.646, 8.238, -13.006], [-6.068, 4.172, -13.012], [0.473, 8.208, -12.903], [-8.378, 10.886, -12.658], [-3.24, 3.106, -12.644], [-5.939, 6.929, -12.644], [-4.129, 10.645, -12.478], [-8.264, 5.863, -11.92], [-11.464, 4.889, -11.596], [-0.942, 2.948, -11.57], [-3.904, 5.498, -11.528], [-0.255, 6.146, -11.513], [-6.737, 9.19, -11.473], [-4.554, 1.727, -11.058], [2.043, 6.096, -10.56], [-5.974, 6.117, -10.028], [-9.887, 5.914, -9.908], [-2.062, 6.094, -9.882], [-2.486, 2.141, -9.745], [-2.651, 9.969, -9.688], [-5.229, 9.88, -9.635], [2.028, 4.096, -8.789], [2.025, 7.966, -8.728], [-6.079, 4.083, -8.558], [-9.936, 3.934, -8.489], [-2.061, 4.112, -8.416], [-2.064, 7.992, -8.364], [-5.923, 7.931, -8.341], [3.978, 8.024, -7.189], [0.074, 4.0, -7.175], [-8.082, 8.048, -7.172], [0.083, 7.98, -7.159], [-4.08, 4.016, -7.07], [-7.998, 4.083, -7.03], [-3.99, 7.942, -6.897], [0.016, 2.0, -5.725], [0.027, 5.991, -5.702], [-8.031, 6.081, -5.658], [-8.038, 10.042, -5.718], [-4.01, 1.972, -5.702], [-4.021, 5.942, -5.574], [-4.0, 10.051, -5.642], [-6.015, 10.024, -4.253], [-10.024, 6.015, -4.253], [-6.015, 2.005, -4.253], [-6.015, 6.015, -4.253], [2.005, 6.015, -4.253], [-2.005, 2.005, -4.253], [-2.005, 6.015, -4.253], [-10.024, 4.01, -2.835], [2.005, 4.01, -2.835], [-6.015, 4.01, -2.835], [-6.015, 8.019, -2.835], [2.005, 8.019, -2.835], [-2.005, 4.01, -2.835], [-2.005, 8.019, -2.835], [-4.01, 8.019, -1.418], [-8.019, 4.01, -1.418], [0.0, 8.019, -1.418], [-4.01, 4.01, -1.418], [-8.019, 8.019, -1.418], [0.0, 0.0, -1.418], [0.0, 4.01, -1.418], [-4.01, 10.024, 0.0], [-8.019, 6.015, 0.0], [-4.01, 2.005, 0.0], [-4.01, 6.015, 0.0], [-8.019, 10.024, 0.0], [0.0, 2.005, 0.0], [0.0, 6.015, 0.0], [-2.005, 6.015, 1.418], [-6.015, 2.005, 1.418], [2.005, 6.015, 1.418], [-2.005, 2.005, 1.418], [-6.015, 6.015, 1.418], [-6.015, 10.024, 1.418], [-10.024, 6.015, 1.418], [-2.005, 8.019, 2.835], [-6.015, 4.01, 2.835], [2.005, 8.019, 2.835], [-2.005, 4.01, 2.835], [-6.015, 8.019, 2.835], [-10.024, 4.01, 2.835], [2.005, 4.01, 2.835], [0.0, 4.01, 4.253], [0.0, 8.019, 4.253], [-8.019, 8.019, 4.253], [0.0, 0.0, 4.253], [-4.01, 4.01, 4.253], [-4.01, 8.019, 4.253], [-8.019, 4.01, 4.253], [-0.014, 6.003, 5.691], [-4.01, 1.996, 5.676], [-8.015, 10.017, 5.703], [-0.045, 2.011, 5.656], [-3.953, 6.014, 5.64], [-4.013, 10.036, 5.716], [-8.019, 6.022, 5.669], [-5.95, 6.056, 7.003], [-10.068, 6.023, 7.025], [1.987, 5.978, 7.1], [-1.978, 10.014, 7.119], [-2.03, 1.993, 7.113], [-2.005, 5.981, 7.138], [-6.022, 10.061, 7.155], [-5.867, 4.094, 8.425], [1.959, 7.986, 8.512], [-5.978, 7.99, 8.508], [-10.141, 4.125, 8.539], [-2.081, 7.978, 8.564], [1.908, 3.932, 8.538], [-2.011, 3.958, 8.611], [-7.964, 4.258, 9.62], [-8.07, 7.936, 9.812], [-0.043, 7.884, 9.901], [3.848, 7.924, 10.067], [-0.04, 3.851, 10.074], [-4.059, 8.172, 10.103], [-3.957, 4.213, 10.089], [-7.184, 9.859, 11.04], [-3.824, 10.44, 11.161], [-4.519, 1.952, 11.26], [-7.47, 5.989, 11.352], [0.176, 5.82, 11.535], [-3.514, 6.234, 11.622], [-0.602, 1.829, 11.82], [-9.763, 3.991, 12.321], [-5.915, 3.851, 12.547], [0.829, 8.113, 12.586], [-8.412, 8.252, 12.635], [-8.123, 11.199, 12.935], [-5.622, 6.921, 12.988], [-2.813, 2.849, 13.021], [-2.033, 4.618, 13.132], [-4.833, 8.722, 13.226], [-1.427, 6.497, 13.377], [-10.744, 6.393, 13.538], [-4.003, 10.549, 13.624], [1.484, 5.424, 13.704], [-8.106, 5.488, 13.781], [-1.241, 9.429, 13.774], [2.127, 7.37, 14.023], [-4.612, 3.381, 14.072], [-7.322, 7.374, 14.173], [-3.838, 5.31, 14.239], [-6.48, 9.253, 14.437], [-1.186, 1.298, 14.428], [-3.67, 8.076, 14.834], [-1.002, 4.14, 14.871], [-10.414, 4.12, 14.916], [1.064, 3.857, 15.015], [-1.612, 7.868, 15.063], [-8.304, 3.92, 15.163], [0.47, 7.755, 15.365], [-6.199, 3.803, 15.413], [-8.902, 7.801, 15.487], [-6.095, 6.58, 15.757], [3.233, 6.609, 15.701], [-3.467, 2.567, 15.721], [-6.688, 10.472, 16.121], [-1.356, 2.492, 16.119], [-3.983, 6.398, 16.061], [-4.56, 10.319, 16.473], [0.776, 2.314, 16.42], [-1.87, 6.275, 16.375], [-1.786, 9.146, 16.796], [-8.458, 5.149, 16.856], [0.871, 5.162, 16.775], [-7.697, 7.03, 17.09], [1.627, 7.046, 17.036], [-5.051, 3.03, 17.064], [-6.903, 8.906, 17.431], [-1.605, 0.903, 17.425], [-4.247, 4.895, 17.463], [-4.205, 7.725, 17.707], [-10.921, 3.753, 17.724], [-1.572, 3.758, 17.749], [-3.406, 9.596, 18.104], [-10.116, 5.632, 18.087], [-0.754, 5.624, 18.101], [-9.337, 7.521, 18.344], [0.02, 7.506, 18.343], [-6.654, 3.485, 18.37], [-6.528, 6.353, 18.743], [2.771, 6.363, 18.714], [-3.897, 2.343, 18.75], [-7.15, 10.196, 19.053], [-1.812, 2.181, 19.091], [-4.445, 6.194, 19.109], [-5.036, 10.057, 19.394], [0.284, 2.07, 19.372], [-2.368, 6.046, 19.472], [-8.953, 4.851, 19.702], [0.382, 4.851, 19.738], [-2.304, 8.848, 19.756], [-9.536, 8.793, 20.016], [-0.179, 8.751, 20.028], [-6.822, 4.749, 20.021], [-7.436, 8.62, 20.406], [1.922, 8.59, 20.407], [-4.716, 4.606, 20.478]]}, "structure_relaxed_in_r2scan": {"lattice_angstrom": [[4.01, 8.019, 0.0], [-12.029, 4.01, 0.0], [-2.0, 4.14, 36.267]], "species": ["Mo", "Mo", "Mo", "C", "C", "C", "Mo", "Mo", "Mo", "Mo", "Mo", "Mo", "C", "C", "C", "Mo", "Mo", "Mo", "Mo", "Mo", "Mo", "C", "C", "Mo", "Mo", "Mo", "Mo", "Mo", "Mo", "As", "As", "As", "As", "As", "As", "As", "As", "Ga", "Ga", "Ga", "Ga", "Ga", "Ga", "Ga", "As", "As", "As", "As", "As", "As", "As", "Ga", "Ga", "Ga", "Ga", "Ga", "Ga", "Ga", "As", "As", "As", "As", "As", "As", "As", "Ga", "Ga", "Ga", "Ga", "Ga", "Ga", "Ga", "As", "As", "As", "As", "As", "As", "As", "Ga", "Ga", "Ga", "Ga", "Ga", "Ga", "Ga", "As", "As", "As", "As", "As", "As", "As", "Ga", "Ga", "Ga", "Ga", "Ga", "Ga", "Ga", "As", "As", "As", "As", "As", "As", "As", "Ga", "Ga", "Ga", "Ga", "Ga", "Ga", "Ga", "As", "As", "As", "As", "As", "As", "As", "Ga", "Ga", "Ga", "Ga", "Ga", "Ga", "Ga", "As", "As", "As", "As", "As", "As", "As", "Ga", "Ga", "Ga", "Ga", "Ga", "Ga", "Ga", "As", "As", "As", "As", "As", "As", "As", "Ga", "Mo", "Mo", "Mo", "Mo", "Mo", "Mo", "C", "C", "Mo", "Mo", "Mo", "Mo", "Mo", "Mo", "C", "C", "C", "Mo", "Mo", "Mo", "Mo", "Mo", "Mo", "C", "C", "C", "Mo", "Mo", "Mo", "Mo", "Mo", "Mo", "C", "C", "C", "Mo", "Mo", "Mo", "Mo", "Mo", "Mo", "C", "C", "C", "Mo", "Mo", "Mo", "Mo", "Mo", "Mo", "C", "C", "C", "Mo", "Mo", "Mo", "Mo", "Mo", "Mo", "C", "C", "C", "Mo", "Mo", "Mo", "Mo", "Mo", "Mo", "C", "C", "C", "Mo", "Mo", "Mo"], "cartesian_positions_angstrom": [[-5.35, 7.25, -15.478], [-8.02, 11.257, -15.413], [-2.612, 3.233, -15.403], [-4.56, 9.15, -15.262], [-11.253, 5.116, -15.144], [-1.855, 5.131, -15.113], [-7.691, 2.981, -14.977], [-10.414, 7.007, -14.917], [-1.032, 7.007, -14.916], [-5.081, 1.848, -14.621], [1.59, 5.858, -14.607], [-7.769, 5.827, -14.573], [-6.962, 7.754, -14.215], [-4.348, 3.769, -14.203], [2.321, 7.718, -14.008], [-3.572, 5.704, -14.052], [-6.122, 9.731, -13.914], [-0.865, 1.584, -13.861], [-3.395, 8.416, -13.676], [-9.998, 4.336, -13.616], [-0.576, 4.465, -13.496], [-1.454, 8.274, -13.274], [1.423, 4.215, -13.253], [-8.611, 8.226, -13.017], [-5.969, 4.211, -12.976], [0.5, 8.249, -12.882], [-8.389, 10.849, -12.643], [-3.217, 3.112, -12.616], [-5.942, 6.86, -12.633], [-4.019, 10.668, -12.473], [-8.352, 5.914, -11.908], [-11.427, 4.852, -11.578], [-0.913, 2.91, -11.563], [-3.864, 5.539, -11.539], [-0.204, 6.148, -11.513], [-6.698, 9.155, -11.488], [-4.588, 1.761, -11.079], [2.073, 6.108, -10.51], [-6.007, 6.116, -10.037], [-9.884, 5.915, -9.886], [-2.002, 6.083, -9.875], [-2.49, 2.132, -9.752], [-2.667, 9.987, -9.666], [-5.213, 9.904, -9.644], [2.024, 4.105, -8.757], [1.996, 7.971, -8.687], [-6.064, 4.096, -8.546], [-9.95, 3.934, -8.456], [-2.053, 4.105, -8.409], [-2.056, 7.991, -8.362], [-5.941, 7.941, -8.353], [3.97, 8.028, -7.171], [0.076, 4.003, -7.163], [-8.081, 8.05, -7.158], [0.067, 7.991, -7.125], [-4.074, 4.026, -7.067], [-7.994, 4.081, -7.02], [-3.995, 7.932, -6.913], [0.011, 2.003, -5.713], [0.019, 5.994, -5.691], [-8.032, 6.082, -5.652], [-8.037, 10.044, -5.706], [-4.013, 1.986, -5.689], [-4.019, 5.948, -5.574], [-4.0, 10.04, -5.647], [-6.015, 10.024, -4.253], [-10.024, 6.015, -4.253], [-6.015, 2.005, -4.253], [-6.015, 6.015, -4.253], [2.005, 6.015, -4.253], [-2.005, 2.005, -4.253], [-2.005, 6.015, -4.253], [-10.024, 4.01, -2.835], [2.005, 4.01, -2.835], [-6.015, 4.01, -2.835], [-6.015, 8.019, -2.835], [2.005, 8.019, -2.835], [-2.005, 4.01, -2.835], [-2.005, 8.019, -2.835], [-4.01, 8.019, -1.418], [-8.019, 4.01, -1.418], [0.0, 8.019, -1.418], [-4.01, 4.01, -1.418], [-8.019, 8.019, -1.418], [0.0, 0.0, -1.418], [0.0, 4.01, -1.418], [-4.01, 10.024, 0.0], [-8.019, 6.015, 0.0], [-4.01, 2.005, 0.0], [-4.01, 6.015, 0.0], [-8.019, 10.024, 0.0], [0.0, 2.005, 0.0], [0.0, 6.015, 0.0], [-2.005, 6.015, 1.418], [-6.015, 2.005, 1.418], [2.005, 6.015, 1.418], [-2.005, 2.005, 1.418], [-6.015, 6.015, 1.418], [-6.015, 10.024, 1.418], [-10.024, 6.015, 1.418], [-2.005, 8.019, 2.835], [-6.015, 4.01, 2.835], [2.005, 8.019, 2.835], [-2.005, 4.01, 2.835], [-6.015, 8.019, 2.835], [-10.024, 4.01, 2.835], [2.005, 4.01, 2.835], [0.0, 4.01, 4.253], [0.0, 8.019, 4.253], [-8.019, 8.019, 4.253], [0.0, 0.0, 4.253], [-4.01, 4.01, 4.253], [-4.01, 8.019, 4.253], [-8.019, 4.01, 4.253], [-0.009, 6.007, 5.677], [-3.992, 2.007, 5.657], [-8.019, 10.02, 5.688], [-0.044, 2.014, 5.647], [-3.966, 6.018, 5.64], [-4.001, 10.042, 5.72], [-8.011, 6.019, 5.67], [-5.953, 6.057, 7.029], [-10.069, 6.013, 7.011], [1.989, 5.993, 7.089], [-1.941, 10.059, 7.109], [-2.023, 2.005, 7.108], [-2.001, 5.998, 7.115], [-6.031, 10.062, 7.143], [-5.847, 4.11, 8.477], [1.988, 7.997, 8.504], [-6.005, 8.011, 8.507], [-10.154, 4.121, 8.525], [-2.0, 8.019, 8.497], [1.905, 3.941, 8.498], [-2.055, 3.982, 8.583], [-7.98, 4.268, 9.626], [-8.105, 7.926, 9.828], [-0.005, 7.88, 9.919], [3.852, 7.948, 10.09], [-0.065, 3.89, 10.008], [-3.994, 8.214, 9.971], [-3.926, 4.305, 10.191], [-7.208, 9.88, 11.03], [-3.806, 10.44, 11.165], [-4.604, 1.956, 11.241], [-7.435, 5.959, 11.396], [0.19, 5.778, 11.569], [-3.504, 6.405, 11.525], [-0.668, 1.864, 11.79], [-9.69, 3.927, 12.286], [-5.91, 3.838, 12.628], [0.731, 8.09, 12.583], [-8.42, 8.226, 12.628], [-8.121, 11.198, 12.986], [-5.556, 6.809, 13.059], [-2.888, 2.806, 12.996], [-2.172, 4.589, 13.146], [-4.857, 8.65, 13.25], [-1.489, 6.437, 13.418], [-10.774, 6.258, 13.557], [-3.943, 10.476, 13.674], [1.506, 5.357, 13.684], [-8.082, 5.439, 13.82], [-1.248, 9.377, 13.824], [2.093, 7.321, 14.02], [-4.629, 3.31, 14.136], [-7.33, 7.338, 14.158], [-3.839, 5.183, 14.41], [-6.488, 9.183, 14.448], [-1.276, 1.25, 14.407], [-3.673, 8.027, 14.9], [-1.017, 4.062, 14.88], [-10.427, 4.069, 14.893], [1.056, 3.778, 15.008], [-1.619, 7.779, 15.081], [-8.308, 3.85, 15.157], [0.472, 7.65, 15.391], [-6.208, 3.752, 15.48], [-8.905, 7.746, 15.51], [-6.116, 6.545, 15.779], [3.237, 6.546, 15.717], [-3.482, 2.503, 15.764], [-6.684, 10.412, 16.128], [-1.355, 2.429, 16.118], [-4.007, 6.367, 16.135], [-4.576, 10.283, 16.521], [0.751, 2.23, 16.409], [-1.889, 6.228, 16.441], [-1.782, 9.073, 16.839], [-8.483, 5.103, 16.854], [0.875, 5.086, 16.782], [-7.721, 6.981, 17.113], [1.624, 6.981, 17.054], [-5.062, 2.962, 17.098], [-6.901, 8.862, 17.453], [-1.6, 0.843, 17.443], [-4.22, 4.827, 17.503], [-4.218, 7.689, 17.749], [-10.927, 3.705, 17.734], [-1.556, 3.709, 17.76], [-3.399, 9.542, 18.131], [-10.114, 5.577, 18.101], [-0.758, 5.567, 18.124], [-9.357, 7.475, 18.357], [0.022, 7.456, 18.364], [-6.636, 3.422, 18.421], [-6.572, 6.317, 18.781], [2.774, 6.33, 18.731], [-3.894, 2.312, 18.804], [-7.157, 10.162, 19.084], [-1.802, 2.126, 19.103], [-4.482, 6.16, 19.137], [-5.048, 10.029, 19.415], [0.302, 2.012, 19.408], [-2.384, 5.993, 19.482], [-8.958, 4.781, 19.73], [0.376, 4.816, 19.738], [-2.292, 8.819, 19.778], [-9.538, 8.757, 20.034], [-0.16, 8.708, 20.048], [-6.825, 4.71, 20.052], [-7.436, 8.548, 20.413], [1.953, 8.522, 20.398], [-4.722, 4.55, 20.484]]}}, {"contact_face": "(111)", "contact_strains_percent": [4.2, -5.8], "area_angstrom2": 96.5, "formula": "C32As56Ga48Mo69", "electron_barrier_eV": 0.65, "hole_barrier_eV": 0.58, "interface_energy_J_per_m2": 1.71, "k_mesh": [4, 2, 1], "largest_force_eV_per_angstrom": 0.201, "relaxation_settled": false, "thickest_mixed_layer_angstrom": 0.2, "contact_atoms": 101, "contact_atoms_over_3.6_angstrom_from_the_semiconductors": 58, "structure_from_the_learned_potential": {"lattice_angstrom": [[8.019, 0.0, 0.0], [0.0, 12.029, 0.0], [-2.863, 3.351, 37.665]], "species": ["Mo", "Mo", "Mo", "Mo", "Mo", "Mo", "C", "Mo", "C", "C", "C", "Mo", "Mo", "C", "C", "Mo", "C", "C", "Mo", "Mo", "Mo", "Mo", "Mo", "Mo", "Mo", "Mo", "As", "Mo", "As", "As", "As", "As", "As", "As", "Ga", "Ga", "Ga", "Ga", "Ga", "Ga", "As", "As", "As", "As", "As", "As", "Ga", "Ga", "Ga", "Ga", "Ga", "Ga", "As", "As", "As", "As", "As", "As", "Ga", "Ga", "Ga", "Ga", "Ga", "Ga", "As", "As", "As", "As", "As", "As", "Ga", "Ga", "Ga", "Ga", "Ga", "Ga", "As", "As", "As", "As", "As", "As", "Ga", "Ga", "Ga", "Ga", "Ga", "Ga", "As", "As", "As", "As", "As", "As", "Ga", "Ga", "Ga", "Ga", "Ga", "Ga", "As", "As", "As", "As", "As", "As", "Ga", "Ga", "Ga", "Ga", "Ga", "Ga", "As", "As", "As", "As", "As", "As", "Ga", "Ga", "Ga", "Ga", "Ga", "Ga", "As", "As", "As", "As", "As", "As", "As", "Mo", "Mo", "Mo", "Mo", "Mo", "Mo", "Mo", "Mo", "C", "Mo", "C", "C", "C", "Mo", "Mo", "C", "C", "Mo", "C", "C", "Mo", "Mo", "Mo", "Mo", "Mo", "Mo", "Mo", "Mo", "Mo", "Mo", "Mo", "Mo", "C", "C", "C", "C", "Mo", "Mo", "Mo", "Mo", "C", "C", "C", "C", "Mo", "Mo", "Mo", "Mo", "Mo", "Mo", "Mo", "Mo", "Mo", "Mo", "Mo", "Mo", "C", "C", "C", "C", "Mo", "Mo", "Mo", "Mo", "C", "C", "C", "C", "Mo", "Mo", "Mo", "Mo", "Mo", "Mo"], "cartesian_positions_angstrom": [[6.069, 8.903, -15.738], [2.039, 2.916, -15.635], [7.487, 6.263, -15.118], [3.379, 0.211, -15.099], [3.115, 9.487, -14.902], [7.112, 3.455, -14.774], [5.803, 5.164, -14.67], [4.512, 6.865, -14.623], [3.747, 2.237, -14.608], [1.724, 11.165, -14.555], [7.766, 8.198, -14.554], [0.431, 0.879, -14.315], [-0.02, 10.21, -14.132], [4.856, 8.788, -14.04], [0.845, 2.873, -13.875], [4.153, 4.161, -13.885], [6.738, 11.812, -13.836], [2.827, 6.029, -13.798], [5.496, 1.405, -13.758], [1.514, 7.752, -13.502], [1.32, 4.747, -13.268], [5.105, 10.655, -13.241], [6.479, 8.122, -12.937], [2.533, 1.977, -12.907], [6.309, 5.541, -12.667], [2.371, 10.962, -12.558], [6.219, 3.161, -12.192], [3.8, 6.336, -11.94], [0.609, 0.721, -11.654], [0.359, 9.483, -11.692], [4.259, 0.532, -11.635], [3.129, 3.99, -11.525], [0.37, 6.328, -11.453], [3.928, 9.011, -11.464], [5.992, 9.827, -10.134], [5.604, 5.958, -10.014], [1.908, 2.092, -10.02], [5.806, 1.882, -9.978], [2.184, 10.063, -9.889], [2.286, 6.233, -9.769], [6.179, 11.886, -8.644], [6.067, 7.925, -8.557], [5.861, 3.949, -8.565], [1.844, 4.076, -8.52], [2.143, 0.087, -8.533], [2.0, 8.165, -8.359], [0.104, -0.013, -7.122], [4.155, 12.009, -7.126], [7.871, 3.994, -7.106], [3.899, 3.981, -7.098], [4.082, 8.052, -7.077], [7.984, 8.022, -7.041], [4.02, 1.981, -5.687], [4.001, 6.012, -5.693], [4.04, 10.038, -5.665], [8.008, 1.99, -5.693], [8.004, 5.994, -5.674], [8.018, 10.039, -5.662], [6.015, 10.024, -4.253], [6.015, 2.005, -4.253], [6.015, 6.015, -4.253], [2.005, 10.024, -4.253], [2.005, 2.005, -4.253], [2.005, 6.015, -4.253], [6.015, 0.0, -2.835], [6.015, 4.01, -2.835], [6.015, 8.019, -2.835], [2.005, 12.029, -2.835], [2.005, 4.01, -2.835], [2.005, 8.019, -2.835], [0.0, 8.019, -1.418], [0.0, 0.0, -1.418], [0.0, 4.01, -1.418], [4.01, 8.019, -1.418], [4.01, 0.0, -1.418], [4.01, 4.01, -1.418], [0.0, 10.024, 0.0], [0.0, 2.005, 0.0], [0.0, 6.015, 0.0], [4.01, 10.024, 0.0], [4.01, 2.005, 0.0], [4.01, 6.015, 0.0], [2.005, 6.015, 1.418], [2.005, 10.024, 1.418], [2.005, 2.005, 1.418], [6.015, 6.015, 1.418], [6.015, 10.024, 1.418], [6.015, 2.005, 1.418], [2.005, 8.019, 2.835], [2.005, 12.029, 2.835], [2.005, 4.01, 2.835], [6.015, 8.019, 2.835], [6.015, 12.029, 2.835], [6.015, 4.01, 2.835], [4.01, 4.01, 4.253], [4.01, 8.019, 4.253], [4.01, 0.0, 4.253], [8.019, 4.01, 4.253], [8.019, 8.019, 4.253], [8.019, 0.0, 4.253], [4.031, 6.021, 5.662], [3.983, 10.017, 5.666], [4.018, 1.997, 5.702], [8.073, 6.014, 5.618], [7.971, 10.041, 5.688], [8.016, 1.993, 5.722], [6.087, 6.034, 6.997], [2.017, 5.998, 7.067], [1.976, 10.021, 7.075], [5.952, 10.108, 7.126], [2.022, 1.981, 7.145], [6.004, 1.934, 7.172], [6.033, 8.013, 8.413], [6.161, 4.073, 8.441], [1.897, 7.996, 8.504], [2.11, 4.056, 8.532], [1.941, 11.954, 8.554], [5.709, 12.008, 8.695], [3.972, 8.058, 9.713], [7.847, 11.905, 9.809], [4.201, 4.269, 9.846], [0.09, 4.031, 9.946], [7.93, 7.999, 9.992], [3.505, 0.028, 10.497], [0.298, 1.842, 11.151], [4.453, 9.764, 11.297], [4.604, 2.355, 11.372], [4.479, 6.344, 11.528], [0.119, 6.051, 11.513], [0.195, 9.971, 11.621], [2.611, 3.875, 12.216], [6.359, 7.966, 12.564], [2.411, 1.447, 12.642], [2.422, 10.883, 12.897], [6.253, 5.084, 12.976], [3.736, 8.369, 13.334], [7.664, 2.248, 13.473], [7.246, 11.404, 13.664], [3.325, 5.618, 13.762], [6.045, 1.087, 13.822], [4.72, 2.826, 13.865], [2.07, 7.254, 13.819], [7.971, 4.164, 13.87], [4.045, 10.305, 13.994], [0.809, 8.874, 14.09], [0.372, 6.152, 14.231], [7.075, 7.89, 14.489], [1.082, 10.857, 14.547], [4.429, 0.168, 14.599], [3.06, 1.823, 14.628], [5.041, 4.744, 14.656], [1.757, 3.572, 14.812], [5.771, 9.611, 14.894], [5.443, 6.782, 15.101], [1.312, 0.78, 15.128], [6.798, 4.124, 15.657], [2.787, 10.129, 15.702], [6.552, 1.411, 15.949], [2.576, 7.415, 15.923], [-0.009, 10.713, 16.391], [3.968, 4.754, 16.446], [7.658, 7.93, 16.584], [3.579, 1.919, 16.687], [6.331, 9.634, 16.926], [2.293, 3.636, 16.88], [0.25, 0.646, 16.958], [4.317, 6.696, 16.942], [1.017, 5.33, 17.064], [5.015, 11.357, 17.136], [0.648, 2.597, 17.52], [4.665, 8.616, 17.535], [1.38, 7.268, 17.658], [5.379, 1.287, 17.68], [3.355, 10.306, 17.72], [7.381, 4.299, 17.697], [2.06, 0.001, 17.901], [6.095, 6.014, 17.92], [1.675, 9.22, 18.204], [5.678, 3.241, 18.208], [3.121, 6.55, 18.721], [7.114, 0.552, 18.729], [6.868, 9.814, 18.959], [2.835, 3.829, 18.953], [0.28, 7.146, 19.453], [4.283, 1.158, 19.458], [7.884, 4.374, 19.767], [3.911, 10.37, 19.764], [6.603, 6.088, 19.991], [2.6, 0.06, 19.929], [0.563, 9.085, 20.012], [4.571, 3.117, 20.001], [1.304, 1.766, 20.14], [5.313, 7.782, 20.169], [0.936, 11.048, 20.508], [4.946, 5.05, 20.614], [1.641, 3.697, 20.729], [5.718, 9.721, 20.734], [3.673, 6.734, 20.801], [7.663, 0.74, 20.761], [2.372, 8.449, 20.958], [6.334, 2.452, 21.028], [1.998, 5.629, 21.267], [5.994, 11.676, 21.28], [3.381, 2.979, 21.741], [7.426, 9.004, 21.83]]}, "structure_relaxed_in_r2scan": {"lattice_angstrom": [[8.019, 0.0, 0.0], [0.0, 12.029, 0.0], [-3.016, 3.828, 37.684]], "species": ["Mo", "Mo", "Mo", "Mo", "Mo", "Mo", "C", "Mo", "C", "C", "C", "Mo", "Mo", "C", "C", "Mo", "C", "C", "Mo", "Mo", "Mo", "Mo", "Mo", "Mo", "Mo", "Mo", "As", "Mo", "As", "As", "As", "As", "As", "As", "Ga", "Ga", "Ga", "Ga", "Ga", "Ga", "As", "As", "As", "As", "As", "As", "Ga", "Ga", "Ga", "Ga", "Ga", "Ga", "As", "As", "As", "As", "As", "As", "Ga", "Ga", "Ga", "Ga", "Ga", "Ga", "As", "As", "As", "As", "As", "As", "Ga", "Ga", "Ga", "Ga", "Ga", "Ga", "As", "As", "As", "As", "As", "As", "Ga", "Ga", "Ga", "Ga", "Ga", "Ga", "As", "As", "As", "As", "As", "As", "Ga", "Ga", "Ga", "Ga", "Ga", "Ga", "As", "As", "As", "As", "As", "As", "Ga", "Ga", "Ga", "Ga", "Ga", "Ga", "As", "As", "As", "As", "As", "As", "Ga", "Ga", "Ga", "Ga", "Ga", "Ga", "As", "As", "As", "As", "As", "As", "As", "Mo", "Mo", "Mo", "Mo", "Mo", "Mo", "Mo", "Mo", "C", "Mo", "C", "C", "C", "Mo", "Mo", "C", "C", "Mo", "C", "C", "Mo", "Mo", "Mo", "Mo", "Mo", "Mo", "Mo", "Mo", "Mo", "Mo", "Mo", "Mo", "C", "C", "C", "C", "Mo", "Mo", "Mo", "Mo", "C", "C", "C", "C", "Mo", "Mo", "Mo", "Mo", "Mo", "Mo", "Mo", "Mo", "Mo", "Mo", "Mo", "Mo", "C", "C", "C", "C", "Mo", "Mo", "Mo", "Mo", "C", "C", "C", "C", "Mo", "Mo", "Mo", "Mo", "Mo", "Mo"], "cartesian_positions_angstrom": [[6.419, 8.382, -15.754], [2.36, 2.472, -15.676], [7.831, 5.79, -15.164], [3.681, -0.182, -15.114], [3.571, 9.086, -14.882], [7.38, 3.001, -14.822], [6.111, 4.723, -14.655], [4.889, 6.452, -14.48], [4.073, 1.841, -14.618], [2.051, 10.72, -14.608], [8.18, 7.731, -14.639], [0.76, 0.444, -14.344], [0.301, 9.766, -14.193], [5.348, 8.447, -13.92], [1.145, 2.44, -13.949], [4.563, 3.7, -13.718], [7.03, 11.34, -13.899], [3.224, 5.409, -13.923], [5.816, 0.933, -13.733], [2.058, 7.193, -13.802], [1.596, 4.317, -13.378], [5.649, 10.164, -12.773], [7.037, 7.664, -12.967], [2.8, 1.613, -12.964], [6.814, 5.086, -12.731], [2.45, 10.72, -12.55], [6.497, 2.729, -12.103], [3.679, 5.885, -11.928], [0.774, 0.467, -11.711], [-0.001, 9.523, -11.579], [4.463, 0.125, -11.636], [3.692, 3.422, -11.345], [0.906, 6.139, -11.662], [3.608, 8.515, -12.02], [5.949, 10.068, -10.143], [5.563, 5.972, -10.112], [1.952, 1.971, -10.054], [5.655, 2.017, -9.842], [2.063, 10.014, -9.996], [2.48, 6.037, -9.642], [6.098, 12.001, -8.536], [5.996, 8.019, -8.672], [5.962, 4.067, -8.501], [1.884, 3.955, -8.492], [2.091, -0.002, -8.51], [2.018, 8.094, -8.447], [0.062, 0.016, -7.087], [4.094, 12.012, -7.083], [7.93, 4.029, -7.054], [3.958, 3.976, -7.092], [4.073, 8.059, -7.103], [7.955, 8.043, -7.146], [4.016, 1.989, -5.665], [3.997, 6.019, -5.695], [4.03, 10.026, -5.655], [8.012, 2.013, -5.664], [8.012, 6.052, -5.68], [8.018, 10.026, -5.684], [6.015, 10.024, -4.253], [6.015, 2.005, -4.253], [6.015, 6.015, -4.253], [2.005, 10.024, -4.253], [2.005, 2.005, -4.253], [2.005, 6.015, -4.253], [6.015, 0.0, -2.835], [6.015, 4.01, -2.835], [6.015, 8.019, -2.835], [2.005, 12.029, -2.835], [2.005, 4.01, -2.835], [2.005, 8.019, -2.835], [0.0, 8.019, -1.418], [0.0, 0.0, -1.418], [0.0, 4.01, -1.418], [4.01, 8.019, -1.418], [4.01, 0.0, -1.418], [4.01, 4.01, -1.418], [0.0, 10.024, 0.0], [0.0, 2.005, 0.0], [0.0, 6.015, 0.0], [4.01, 10.024, 0.0], [4.01, 2.005, 0.0], [4.01, 6.015, 0.0], [2.005, 6.015, 1.418], [2.005, 10.024, 1.418], [2.005, 2.005, 1.418], [6.015, 6.015, 1.418], [6.015, 10.024, 1.418], [6.015, 2.005, 1.418], [2.005, 8.019, 2.835], [2.005, 12.029, 2.835], [2.005, 4.01, 2.835], [6.015, 8.019, 2.835], [6.015, 12.029, 2.835], [6.015, 4.01, 2.835], [4.01, 4.01, 4.253], [4.01, 8.019, 4.253], [4.01, 0.0, 4.253], [8.019, 4.01, 4.253], [8.019, 8.019, 4.253], [8.019, 0.0, 4.253], [4.018, 6.02, 5.668], [3.982, 10.015, 5.657], [4.012, 2.002, 5.7], [8.064, 6.015, 5.62], [7.978, 10.037, 5.68], [8.004, 1.998, 5.713], [6.077, 6.024, 6.999], [2.001, 6.008, 7.08], [1.98, 10.008, 7.074], [5.954, 10.107, 7.108], [2.006, 1.985, 7.138], [5.996, 1.926, 7.18], [6.027, 8.016, 8.393], [6.145, 4.07, 8.449], [1.878, 7.999, 8.522], [2.065, 4.056, 8.538], [1.935, 11.958, 8.528], [5.694, 11.992, 8.687], [3.977, 8.058, 9.725], [7.845, 11.891, 9.815], [4.168, 4.255, 9.852], [0.053, 4.011, 10.005], [7.891, 8.031, 10.019], [3.476, 0.031, 10.496], [0.32, 1.828, 11.152], [4.514, 9.751, 11.323], [4.685, 2.3, 11.341], [4.636, 6.397, 11.59], [0.264, 6.067, 11.533], [0.286, 10.024, 11.632], [2.739, 3.847, 12.148], [6.52, 7.978, 12.576], [2.441, 1.427, 12.644], [2.506, 10.874, 12.899], [6.376, 5.034, 12.992], [3.853, 8.345, 13.398], [7.761, 2.222, 13.549], [7.357, 11.386, 13.696], [3.398, 5.608, 13.755], [6.1, 1.055, 13.766], [4.79, 2.804, 13.814], [2.145, 7.256, 13.79], [8.081, 4.17, 13.871], [4.152, 10.306, 13.989], [0.891, 8.875, 14.153], [0.452, 6.152, 14.282], [7.17, 7.89, 14.533], [1.211, 10.848, 14.593], [4.528, 0.155, 14.638], [3.167, 1.827, 14.606], [5.147, 4.703, 14.64], [1.842, 3.556, 14.808], [5.881, 9.62, 14.932], [5.546, 6.769, 15.029], [1.454, 0.766, 15.125], [6.877, 4.085, 15.66], [2.917, 10.088, 15.697], [6.706, 1.391, 15.904], [2.69, 7.417, 15.902], [0.124, 10.719, 16.433], [4.077, 4.749, 16.423], [7.774, 7.929, 16.632], [3.728, 1.902, 16.697], [6.454, 9.618, 16.947], [2.397, 3.636, 16.862], [0.39, 0.664, 16.948], [4.446, 6.687, 16.913], [1.106, 5.356, 17.037], [5.159, 11.364, 17.154], [0.792, 2.606, 17.566], [4.79, 8.599, 17.573], [1.536, 7.279, 17.673], [5.535, 1.288, 17.686], [3.513, 10.312, 17.742], [7.526, 4.305, 17.691], [2.223, 0.009, 17.89], [6.232, 6.018, 17.887], [1.833, 9.231, 18.212], [5.808, 3.258, 18.19], [3.246, 6.548, 18.718], [7.271, 0.586, 18.742], [7.071, 9.84, 18.96], [2.982, 3.856, 18.931], [0.442, 7.151, 19.477], [4.451, 1.164, 19.473], [8.038, 4.378, 19.767], [4.034, 10.393, 19.792], [6.738, 6.105, 19.95], [2.747, 0.098, 19.912], [0.745, 9.109, 20.033], [4.702, 3.123, 20.001], [1.499, 1.804, 20.154], [5.454, 7.809, 20.128], [1.129, 11.068, 20.594], [5.131, 5.058, 20.619], [1.808, 3.744, 20.756], [5.883, 9.749, 20.708], [3.838, 6.751, 20.805], [7.88, 0.778, 20.792], [2.552, 8.497, 20.976], [6.493, 2.475, 21.015], [2.143, 5.674, 21.261], [6.22, 11.707, 21.233], [3.548, 2.97, 21.763], [7.563, 9.035, 21.792]]}}], "notes_on_the_results": {"notes": ["in cells 1 and 2 the two interfaces together are rich in the semiconductor's anions, as the search could choose among a face's endings and add atoms; a real contact with fewer to draw on could have another barrier", "the relaxation of cell 2 stopped before it had settled, so those values aren't a fully relaxed interface's", "the search could add or remove atoms at the chemical potentials given, as if from a reservoir, and the interface energy includes what that gained; had the two crystals been their only source, with pure elements left over, the same cells would give 2.12 J/m², or less if those elements reacted in turn", "the calculated gap is 0.2 to 0.4 eV narrower than the measured one"]}, "run_times": ["structure search with the learned potential PET-MAD, 3 runs (205 to 239 atoms): 999 to 1,268 s each on 16 vCPUs (AMD EPYC).", "r²SCAN relaxation in our DFT code, 2 runs (205 to 224 atoms): 418 to 1,367 s each on 60 vCPUs (AMD EPYC).", "r²SCAN single point in our DFT code (224 atoms): 507 s on 60 vCPUs (AMD EPYC).", "r²SCAN single point in our DFT code (205 atoms): 109 s on 60 vCPUs (AMD EPYC)."]}